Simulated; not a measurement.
{"formula": "Li2Pd(IO3)6", "space_group": "P3", "property": "relaxed structure and formation energy", "method": {"name": "r²SCAN", "program": "our DFT code", "known_error": "On oxides and halides in our tests, it missed measured formation enthalpies by 0.07 eV per atom and volumes by 1% on average. Its competing phases and elements may have used any of our builds. Put on one zero, their energies agreed within 0.13 meV per atom in nine of ten, but about one magnetic run in fifty ended in another state."}, "notes": ["A learned potential took the relaxation's first steps, and DFT finished it. No distortion of lower symmetry was looked for, except any that an order of spins or orbitals brings, so the crystal may be unstable against one.", "The values with spin–orbit coupling rest on a further run, with no atom moved. All the others leave it out. In our tests on six compounds, our DFT code and VASP differed by 0.01 eV per atom on average in the coupling's effect on the formation energy.", "The hull is built from a list of measured and predicted phases of these elements, in the same method. Most of those were relaxed by a learned potential and then loosely by DFT, which in a few left the potential's cell as it was.", "In our tests the cohesive energies of 22 transition metals missed by 0.4 eV per atom on average, and a compound carries its elements' errors in proportion.", "A label such as Li1 counts that element's sites, in the structure's order.", "The formation energy is relative to bcc Li, fcc Pd (ferromagnetic in r²SCAN, unlike the real metal; the moments lower that metal by about 10 meV per Pd atom), solid I₂ and O₂ molecules.", "Our list of phases has no other structure of this formula, so none was compared.", "In our tests on compounds of Rh, Ir, Pd, Pt or Au with oxygen or a halogen, the gap in r²SCAN was typically 30 to 50% narrower than HSE06's, which may itself be too wide."], "structure": {"cell": {"a": 9.272, "c": 5.272}, "sites": [["Li", "1a", 0, 0, 0], ["Li", "1b", "1/3", "2/3", 0.4562], ["Pd", "1c", "2/3", "1/3", 0.551], ["I", "3d", 0.0063, 0.3609, 0.9126], ["I", "3d", 0.3057, 0.3021, 0.4242], ["O", "3d", 0.0568, 0.2149, 0.7749], ["O", "3d", 0.1137, 0.5343, 0.6997], ["O", "3d", 0.1715, 0.7231, 0.2347], ["O", "3d", 0.2192, 0.123, 0.2186], ["O", "3d", 0.4637, 0.2089, 0.7636], ["O", "3d", 0.5299, 0.3875, 0.322]], "relaxed_in": "r²SCAN", "before_relaxation": {"source": "a guess, made by putting other elements into another crystal's structure, and relaxing or resizing it with learned potentials", "space_group": "P3", "cell": {"a": 9.302, "c": 5.17}, "sites": [["Li", "1a", 0, 0, 0], ["Li", "1b", "1/3", "2/3", 0.4525], ["Pd", "1c", "2/3", "1/3", 0.5557], ["I", "3d", 0.0081, 0.3599, 0.9192], ["I", "3d", 0.3075, 0.3032, 0.4287], ["O", "3d", 0.0557, 0.2114, 0.7744], ["O", "3d", 0.1143, 0.5308, 0.6928], ["O", "3d", 0.1692, 0.7212, 0.2261], ["O", "3d", 0.2195, 0.1203, 0.2229], ["O", "3d", 0.4626, 0.2104, 0.77], ["O", "3d", 0.5316, 0.3884, 0.3207]]}}, "values": {"formation_energy_eV_per_atom": -0.547, "energy_above_hull_meV_per_atom": 0, "cohesive_energy_eV_per_atom": 2.99, "band_gap_eV": 1.8, "gap_is_direct": false, "least_direct_gap_eV": 1.84, "density_g_per_cm3": 4.95, "volume_Å3_per_atom": 14.54, "magnetic_order": "none", "formation_energy_with_spin_orbit_eV_per_atom": -0.534, "band_gap_with_spin_orbit_eV": 1.8, "least_direct_gap_with_spin_orbit_eV": 1.83, "dimensions_of_bonding": 3, "is_polar": true, "nearest_neighbours_Å": {"I–O": 1.79, "Pd–O": 1.99, "Li–O": 2.11}, "neighbours": {"Li1": "6 O (3 at 2.11 and 3 at 2.15 Å) [LiO₆ octahedron, angles 81 to 94°]", "Li2": "6 O (3 at 2.16 and 3 at 2.19 Å) [LiO₆ octahedron, angles 84 to 94°]", "Pd": "6 O at 1.99 Å [PdO₆ octahedron, angles 87 to 95°]", "I1 and I2": "3 O at 1.79 to 1.90 Å [IO₃ trigonal pyramid]", "O1, O2, O3 and O4": "1 I at 1.79 to 1.81 Å and 1 Li at 2.11 to 2.19 Å", "O5 and O6": "1 I at 1.90 Å and 1 Pd at 1.99 Å (I–O–Pd 115 to 134°)"}, "lowest_mixture_of_other_formulas": [{"formula": "LiPd(IO3)4", "space_group": "P-1", "share_of_atoms": 0.667, "formation_energy_eV_per_atom": -0.485, "structure_is_by_analogy": true}, {"formula": "LiIO3", "space_group": "P4_2/n", "share_of_atoms": 0.185, "formation_energy_eV_per_atom": -1.0, "structure_is_from": "the Materials Project"}, {"formula": "I2O5", "space_group": "P2_1/c", "share_of_atoms": 0.13, "formation_energy_eV_per_atom": -0.221, "structure_is_from": "the Materials Project"}, {"formula": "O2", "space_group": "C2/m", "share_of_atoms": 0.018, "formation_energy_eV_per_atom": -0.028, "structure_is_from": "the Materials Project"}], "energy_above_that_mixture_meV_per_atom": -9}, "notes_on_the_results": {"notes": ["Through its 6 O, each Li shares corners with 6 I. Through its 6 O, Pd shares corners with 6 I. Through its 3 O, each I shares corners with 2 Li and 1 Pd.", "The relaxed crystal is itself among the listed phases, one built by analogy with a form of Li₂TiI₆O₁₈.", "No moments survive from a start with parallel spins.", "The band gap is indirect, from A to a point near k = (0.33, 0.33, 0.17). The least direct gap lies at M. Here k is in the reciprocal axes of the conventional cell."]}, "run_times": {"relaxation_and_ground_state": ["The learned potential PET-MAD, first guess at the structure, which DFT may not use (27 atoms): 15 s on 4 vCPUs (Intel Xeon).", "Our DFT code, r²SCAN single point, 2 runs (27 atoms): 13 s (36 k-points, spin-polarised) and 19 s (112 k-points) on 16 vCPUs (Intel Xeon).", "Our DFT code, r²SCAN single point (27 atoms, 18 k-points): 24 s on 4 vCPUs (Intel Xeon).", "Our DFT code, r²SCAN relaxation (27 atoms, 36 k-points, 10 steps): 35 s on 16 vCPUs (Intel Xeon).", "Our DFT code, r²SCAN single point with band energies, 2 runs (27 atoms, 36 k-points): 17 s (bands at 32 k-points) and 27 s (bands at 51 k-points) on 16 vCPUs (Intel Xeon).", "Our DFT code, r²SCAN+SOC single point with band energies (27 atoms, 18 k-points, bands at 9 k-points): 45 s on 16 vCPUs (Intel Xeon).", "Together these used 44 vCPU-minutes."]}}